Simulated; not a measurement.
{"material": "amorphous Sb₃₇Ge₂₁Te₄₂", "family": "selector and phase-change alloys", "design": {"base": "Te", "second": "Ge", "second_percent": 21, "third": "Sb", "third_percent": 37, "fourth": null, "fourth_percent": 0}, "nominal_atomic_percent": {"Ge": 21.0, "Sb": 37.0, "Te": 42.0}, "method": "One cell of this glass, which learned potentials quenched from the melt and DFT then relaxed. One cell's values scatter about the glass's. The melts were cooled under a load, which was chosen to bring six trial glasses near their measured densities. So fast a quench leaves more disorder than a real glass has, and the composition may really crystallise or unmix. The cells were relaxed in r²SCAN+rVV10 at one k-point, without spin, first by VASP and then more tightly by our DFT code, which moved this cell's atoms by up to 1.64 Å. The density, the neighbours, the spectrum and HSE06's levels are our DFT code's, of the cells as it left them. The moduli, the formation energy and any dielectric constant are VASP's, of the cells as VASP had left them. A cell counts as relaxed if no force is over 0.15 eV/Å. A learned potential proposes how the ions follow a strain or a field, and directions in which it slides are pinned. That can leave one cell's modulus a fifth too high. The moduli are Voigt's averages, an upper bound. Neighbours are counted within 0.4 Å of the sum of their covalent radii but not across four-membered rings, and their means are over the atoms. The mean bond length averages each kind of bond's median. The formation energy is from the elements' crystals and molecules, whose runs had their own cutoff and k-meshes, with no correction. The electrons' responses are plain r²SCAN's. The spectrum is our DFT code's, of independent electrons on a 2×2×2 mesh, with the empty bands raised by HSE06's shift. Tauc's line is fitted where α is 100,000 to 400,000 per cm. The index is at 1550 nm, from that spectrum alone. The index leaves out the defects' absorption, below the Tauc gap or under 0.25 eV in r²SCAN. A nearly gapless cell's index can be a fifth from the others'. In plain r²SCAN this cell's gap is 0.43 eV at Γ, but 0.22 eV on the spectrum's mesh, so a gap at Γ overstates its band gap.", "check_against_measurements": {"summary": "Against measurements on chalcogenide films and glasses, this method's mean error, and its root-mean-square error in a change, were: density 3% low and 4% (32 cases, and 1 with no value); Young's modulus 14% low and 20% (32 cases); index 7% high and 11% (18 cases); dielectric constant κ 4% high and 24% (8 cases, and 2 with no value); Tauc gap 22% low and 29% (27 cases). Over amorphous materials of all sorts, they were 1% high and 2% for 50 bond lengths, and 1% high and 13% for 53 coordination numbers. Between like materials the Tauc gap did no better than predicting no change. There were too few cases to judge dielectric constant κ. No formation energy or thermal conductivity was compared. The check didn't have our DFT code's relaxation, spectra and levels, so the errors with those are untested.", "properties": {"density": {"bar": "met", "least_change_taken_as_resolved": "10%"}, "Young's modulus": {"bar": "missed, with an error in a change of 20%, against a bar of 13% and 44% for predicting no change", "least_change_taken_as_resolved": "22%"}, "refractive index": {"bar": "missed, with an error in a change of 11%, against a bar of 3.5% and 22% for predicting no change", "least_change_taken_as_resolved": "13%"}, "mean bond length": {"bar": "missed, with an error in a change of 2.7% among films, against a bar of 2% and 22% for predicting no change", "least_change_taken_as_resolved": "4%"}, "mean coordination number": {"bar": "missed, with an error in a change of 13% (15% among films), against a bar of 10% and 69% for predicting no change", "least_change_taken_as_resolved": "17%"}}, "failed": {"Tauc gap, between like materials": "an error in a change of 29%, against a bar of 9% and 24% for predicting no change"}}, "atoms_in_the_cell": {"Ge": 21, "Sb": 38, "Te": 43}, "density_g_per_cm3": 5.689, "youngs_modulus_gpa": null, "mean_coordination": 2.902, "mean_bond_length_angstrom": 2.772, "formation_energy_ev_per_atom": 0.053, "refractive_index": 4.951, "tauc_gap_ev": 0.539, "bulk_modulus_gpa": null, "shear_modulus_gpa": null, "hse06_gap_between_levels_at_gamma_ev": 0.614, "failures": ["It gave no response to a field. As VASP had left it, its gap in r²SCAN is under 0.25 eV, which is too narrow for a finite field."], "structure_from_the_learned_potential": {"cubic_cell_side_angstrom": 14.926, "positions_angstrom": {"Ge": [[2.394, 14.499, 10.404], [1.458, 7.103, 1.195], [9.346, 5.84, 13.665], [9.724, 8.185, 13.032], [13.355, 6.535, 13.192], [10.047, 13.42, 13.512], [5.162, 10.076, 4.376], [1.17, 1.507, 9.549], [7.159, 9.093, 5.416], [12.018, 0.724, 1.176], [9.747, 7.047, 6.544], [5.515, 11.448, 2.317], [10.839, 9.213, 5.968], [3.008, 9.789, 7.66], [3.456, 8.38, 3.893], [7.308, 9.517, 7.864], [2.708, 10.235, 14.556], [8.711, 11.691, 14.636], [3.734, 3.193, 7.577], [13.97, 13.038, 9.498], [13.134, 7.727, 2.677]], "Sb": [[6.729, 3.104, 4.09], [6.625, 11.403, 13.016], [13.933, 6.559, 6.497], [10.204, 9.572, 0.298], [8.931, 0.935, 13.044], [0.373, 2.079, 13.284], [13.688, 0.398, 4.475], [10.891, 10.552, 8.316], [8.423, 11.962, 7.698], [2.404, 5.256, 8.701], [14.751, 10.503, 6.635], [5.666, 2.281, 9.258], [3.627, 14.826, 4.234], [12.546, 11.661, 2.015], [9.005, 7.757, 9.029], [7.355, 5.294, 9.371], [1.888, 3.589, 11.067], [2.929, 2.438, 3.008], [12.668, 12.521, 7.194], [11.631, 3.081, 4.104], [14.781, 4.169, 7.904], [1.593, 13.427, 12.711], [11.45, 5.051, 6.412], [6.347, 0.273, 1.321], [13.926, 3.743, 1.742], [10.991, 3.538, 8.855], [13.002, 9.758, 4.456], [9.961, 1.231, 5.515], [0.376, 12.597, 1.923], [11.487, 4.774, 0.165], [1.303, 10.075, 10.258], [9.567, 3.871, 2.21], [4.241, 4.188, 5.133], [2.173, 1.108, 7.04], [7.68, 6.539, 4.927], [8.05, 12.763, 10.468], [4.672, 3.221, 11.805], [8.19, 8.146, 1.795]], "Te": [[11.426, 13.62, 3.62], [13.859, 8.435, 0.22], [3.392, 11.305, 11.993], [5.357, 9.755, 0.321], [9.018, 4.247, 11.677], [7.886, 12.605, 2.03], [1.039, 4.354, 14.838], [11.966, 1.143, 7.529], [1.526, 12.772, 8.613], [7.486, 8.92, 11.872], [4.142, 6.447, 2.369], [5.135, 9.298, 9.247], [6.378, 0.349, 4.661], [1.535, 9.534, 2.561], [13.94, 11.331, 11.482], [7.241, 5.997, 0.237], [0.652, 13.084, 4.669], [10.598, 6.832, 2.881], [2.866, 7.647, 13.712], [10.555, 11.934, 11.432], [13.792, 0.581, 10.469], [9.137, 10.519, 4.492], [4.095, 11.674, 6.045], [6.299, 14.797, 13.392], [2.866, 0.781, 13.922], [8.288, 3.132, 6.731], [3.787, 13.325, 1.675], [4.875, 14.488, 9.569], [12.476, 13.562, 14.439], [14.824, 0.59, 1.8], [5.268, 2.984, 1.354], [12.069, 2.372, 13.731], [14.754, 5.764, 3.508], [9.132, 1.127, 1.46], [0.738, 2.708, 5.242], [11.806, 8.042, 11.554], [13.264, 4.482, 10.321], [0.829, 7.495, 11.801], [13.836, 8.558, 8.584], [2.393, 7.612, 6.151], [5.101, 5.899, 10.957], [8.818, 0.522, 10.22], [5.756, 6.194, 6.921]]}}, "structure_relaxed_by_dft": {"cubic_cell_side_angstrom": 15.032, "positions_angstrom": {"Ge": [[2.461, 14.596, 10.369], [0.58, 7.948, 0.912], [9.513, 5.88, 13.747], [9.908, 8.242, 13.191], [13.677, 7.704, 13.621], [10.0, 13.526, 13.698], [5.215, 10.11, 4.399], [1.217, 1.507, 9.474], [7.232, 9.13, 5.453], [11.892, 0.56, 1.57], [9.856, 7.08, 6.618], [5.534, 11.414, 2.286], [10.946, 9.25, 6.074], [3.141, 9.905, 7.756], [3.594, 8.298, 3.936], [7.436, 9.576, 7.911], [2.528, 10.378, 14.708], [8.74, 11.712, 14.81], [3.876, 3.203, 7.511], [14.116, 13.103, 9.386], [13.409, 7.736, 2.534]], "Sb": [[6.626, 3.197, 3.911], [6.625, 11.186, 13.293], [14.144, 6.401, 6.563], [10.367, 9.663, 0.321], [8.764, 0.888, 13.107], [0.082, 2.578, 12.995], [13.751, 0.326, 4.67], [11.0, 10.62, 8.435], [8.558, 12.025, 7.815], [2.452, 5.203, 8.751], [14.802, 10.393, 6.762], [5.821, 2.148, 9.154], [3.572, 14.963, 4.175], [12.624, 11.623, 2.233], [9.111, 7.777, 9.105], [7.441, 5.384, 9.268], [2.223, 3.499, 11.016], [2.84, 2.469, 2.96], [12.776, 12.476, 7.174], [11.801, 3.042, 4.235], [14.922, 4.025, 8.075], [1.259, 13.65, 12.584], [11.575, 5.053, 6.45], [6.307, 0.2, 1.276], [14.066, 3.815, 1.62], [11.047, 3.558, 8.926], [13.137, 9.614, 4.546], [9.985, 1.271, 5.586], [0.334, 12.65, 2.166], [11.618, 4.692, 0.218], [1.408, 10.241, 10.38], [9.719, 3.95, 2.311], [4.098, 4.251, 4.931], [2.365, 1.052, 7.05], [7.795, 6.557, 4.991], [8.083, 12.708, 10.581], [5.01, 3.179, 11.742], [8.471, 8.196, 1.931]], "Te": [[11.406, 13.619, 3.729], [14.651, 10.145, 14.624], [3.248, 11.524, 12.215], [5.539, 9.571, 0.439], [9.185, 4.365, 11.737], [7.877, 12.602, 2.106], [0.837, 4.663, 14.712], [11.93, 1.113, 7.663], [1.616, 12.772, 8.641], [7.669, 8.896, 11.993], [4.564, 6.402, 2.552], [5.266, 9.477, 9.339], [6.285, 0.461, 4.632], [1.739, 9.658, 2.654], [13.96, 11.369, 11.312], [7.568, 5.918, 0.419], [0.584, 13.143, 4.933], [10.821, 6.833, 3.041], [2.799, 7.801, 13.835], [10.638, 12.059, 11.624], [14.005, 0.461, 10.526], [9.261, 10.511, 4.511], [4.132, 11.743, 6.034], [6.21, 14.729, 13.485], [2.155, 0.895, 14.086], [8.287, 3.245, 6.588], [3.772, 13.273, 1.619], [4.971, 14.492, 9.643], [12.369, 13.646, 14.798], [14.772, 0.428, 1.969], [5.184, 2.882, 1.232], [12.151, 2.213, 14.038], [14.813, 5.711, 3.558], [9.086, 1.209, 1.429], [0.708, 2.511, 5.345], [11.943, 8.143, 11.618], [13.269, 4.538, 10.354], [0.795, 7.558, 11.913], [13.781, 8.379, 8.563], [2.535, 7.724, 6.256], [5.252, 5.902, 10.959], [8.839, 0.376, 10.297], [5.823, 6.226, 6.972]]}}, "structure_as_vasp_had_left_it": {"cubic_cell_side_angstrom": 15.039, "positions_angstrom": {"Ge": [[2.442, 14.618, 10.367], [1.509, 7.308, 1.224], [9.504, 5.828, 13.756], [9.849, 8.209, 13.224], [13.553, 6.808, 13.455], [9.994, 13.535, 13.673], [5.252, 10.139, 4.425], [1.16, 1.503, 9.473], [7.259, 9.166, 5.466], [11.996, 0.861, 1.245], [9.852, 7.141, 6.6], [5.495, 11.502, 2.329], [10.953, 9.308, 6.012], [3.122, 9.901, 7.791], [3.62, 8.357, 3.96], [7.453, 9.625, 7.919], [2.626, 10.394, 14.724], [8.703, 11.728, 14.78], [3.843, 3.189, 7.57], [14.085, 13.05, 9.541], [13.203, 7.69, 2.658]], "Sb": [[6.704, 3.186, 4.012], [6.627, 11.312, 13.159], [14.159, 6.434, 6.544], [10.239, 9.644, 0.362], [8.772, 0.918, 13.135], [0.28, 2.556, 13.026], [13.708, 0.367, 4.514], [11.006, 10.639, 8.384], [8.575, 12.082, 7.773], [2.432, 5.234, 8.752], [14.832, 10.358, 6.723], [5.836, 2.176, 9.18], [3.617, 14.929, 4.264], [12.528, 11.788, 2.099], [9.151, 7.844, 9.114], [7.434, 5.456, 9.234], [2.244, 3.483, 11.004], [2.909, 2.435, 3.06], [12.851, 12.499, 7.211], [11.77, 3.237, 4.181], [14.909, 4.037, 8.065], [1.341, 13.67, 12.646], [11.575, 5.114, 6.474], [6.328, 0.265, 1.298], [14.241, 3.824, 1.668], [11.045, 3.552, 8.948], [13.099, 9.797, 4.488], [10.047, 1.353, 5.554], [0.288, 12.685, 2.028], [11.649, 4.772, 0.211], [1.451, 10.242, 10.456], [9.642, 3.975, 2.236], [4.146, 4.227, 5.035], [2.313, 1.051, 7.048], [7.756, 6.569, 5.022], [8.146, 12.736, 10.563], [5.04, 3.22, 11.77], [8.205, 8.214, 1.825]], "Te": [[11.419, 13.683, 3.788], [14.138, 8.753, 0.289], [3.354, 11.62, 12.209], [5.297, 9.791, 0.348], [9.1, 4.362, 11.664], [7.855, 12.648, 2.07], [1.084, 4.627, 14.763], [11.974, 1.13, 7.635], [1.554, 12.759, 8.694], [7.63, 8.921, 11.999], [4.265, 6.415, 2.435], [5.275, 9.554, 9.353], [6.364, 0.415, 4.658], [1.773, 9.65, 2.645], [14.013, 11.246, 11.458], [7.412, 5.998, 0.275], [0.535, 13.185, 4.789], [10.562, 6.89, 3.013], [2.896, 7.829, 13.726], [10.694, 12.085, 11.602], [13.968, 0.461, 10.561], [9.232, 10.576, 4.493], [4.075, 11.734, 6.04], [6.211, 14.773, 13.5], [2.378, 0.883, 14.072], [8.354, 3.265, 6.703], [3.733, 13.341, 1.685], [4.96, 14.525, 9.642], [12.392, 13.72, 14.731], [14.849, 0.505, 1.853], [5.266, 2.961, 1.318], [12.1, 2.329, 13.908], [15.012, 5.787, 3.458], [9.132, 1.136, 1.487], [0.742, 2.596, 5.33], [11.931, 8.174, 11.725], [13.296, 4.481, 10.405], [0.786, 7.562, 11.926], [13.775, 8.387, 8.559], [2.551, 7.717, 6.268], [5.216, 5.929, 10.91], [8.841, 0.416, 10.317], [5.73, 6.336, 7.002]]}}, "notes_on_the_results": {"why_null": "Values of youngs_modulus_gpa, bulk_modulus_gpa and shear_modulus_gpa that aren't known to be sound are left out."}, "run_times": ["melt and quench on a learned NEP in LAMMPS, and an anneal on PET-MAD-S 1.6, 6 runs (98 to 102 atoms): 804 to 1,618 s each on 4 vCPUs (AMD EPYC, Intel Xeon).", "r²SCAN+rVV10 relaxation in our DFT code, 6 runs (98 to 102 atoms): 94 to 292 s each on 8 vCPUs (AMD EPYC).", "r²SCAN optical spectrum and HSE06 levels in our DFT code, 6 runs (98 to 102 atoms): 102 to 188 s each on 16 vCPUs (AMD EPYC, Intel Xeon)."]}